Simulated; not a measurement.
{"formula": "AgIn(SO4)2", "space_group": "C2/m", "property": "lattice thermal conductivity", "of": {"temperature_K": 300}, "method": {"name": "the phonons' Boltzmann equation with three-phonon, four-phonon and isotope scattering, and wave-like tunnelling between branches, on forces from r²SCAN", "program": "The DFT code, phono3py 4.13 and FourPhonon 1.3, with our own scripts for the force constants", "known_error": "In our tests near 300 K, some in PBEsol, crystals that were too anharmonic for this method or had imaginary modes came out at 0.3 to 4 times the measured value."}, "notes": ["The crystal is taken as perfectly ordered, and any mixing of its elements on one kind of site, as in a solid solution, would usually lower the conductivity, and greatly if their masses differ widely.", "An element's sites are numbered in the order in which the structure lists them.", "Wavevectors q are in the reciprocal axes of the conventional cell.", "The remaining notes are on the crystal's structure and ground state.", "r²SCAN puts Cu's and Ag's filled d levels too high, so such a compound's gap is typically 0.8 to 1.5 eV too narrow, and can close."], "caution": "Some of these results are doubtful; see the notes after them.", "structure": {"cell": {"a": 8.226, "b": 5.336, "c": 7.407, "beta": 89.82}, "sites": [["Ag", "2a", 0, 0, 0], ["In", "2c", 0, 0, 0.5], ["S", "4i", 0.359, 0, 0.2761], ["O", "4i", 0.2519, 0, 0.4375], ["O", "4i", 0.2747, 0, 0.1057], ["O", "8j", 0.0336, 0.2733, 0.711]], "relaxed_in": "r²SCAN", "starting_structure": "a calculated one, made by putting other elements into a structure from the Materials Project or the Crystallography Open Database and relaxing it with the learned potential PET-OMat"}, "values": {"conductivity_W_per_m_K": null}, "ground_state": {"method": "r²SCAN", "program": "dft", "energy_above_hull_meV_per_atom": 4, "magnetic_order": "none"}, "notes_on_the_results": {"notes": ["The conductivity isn't settled, since the calculation gives its phonons a mean width of 14.5% of their frequencies, which is too wide for the method, whose limit is 8%. That width may be the method's error, since the crystal has stiff bonds, with phonons up to 1281 cm⁻¹, and where such bonds swing, as in a molecular ion, this method can overstate four-phonon scattering. Without four-phonon scattering, whose calculated rates are unsure once they are so high, the mean width would be 4.6%. The fitted force constants give no imaginary phonon.", "The solution itself came to 0.79 W/(m K), as a mean over directions. That and the figures below may be far off, and count as no values. In our tests, crystals that were too anharmonic mostly came out at 0.4 to 0.9 times their measured conductivities, but CuI at 4 times. The force constants were fitted to the forces in 118 randomly displaced supercells, with Born charges found by perturbation theory with r²SCAN.", "By direction, the solution came to 0.78 W/(m K) along a, 1.06 along b and 0.55 along c, and its principal values are 0.50, 0.83 and 1.06. The lowest lies 24° from c.", "The heat capacity is 2.05 MJ/(m³ K). In displacements as large as classical thermal motion's, the cubic forces are 13% of the harmonic ones. The strongest bonds set that figure, which says little of a loosely held atom. Over all the modes, most of which carry little heat, the phonons' widths are on average 14.5% of their frequencies, and would be 4.6% without four-phonon scattering. Four-phonon collisions make 43% of the scattering of those that carry the heat.", "Half of the heat is carried by phonons below 86 cm⁻¹, and nine tenths below 288, in a spectrum that reaches 1281 and whose widest gap runs from 670 to 978. Half is carried by free paths of over 0.86 nm, in modes that hold 6.8% of the heat capacity. Half is carried by phonons that are faster than 1.8 km/s, and half by those that live longer than 0.51 ps. These medians follow whichever modes still carry the heat, so more scattering can raise them. Those figures are of the mean over directions. In the worst one, half of the heat is carried by modes that hold 2.5% of the heat capacity, and the carriers' velocities have a median component that way of 1.0 km/s, and their lifetimes a median of 0.62 ps. In the best, those are 4.5%, 1.5 km/s and 0.50 ps.", "By frequency, in steps of 100 cm⁻¹ from zero, the shares of the heat are 54, 21, 17, 2, 2 and 1%, with 4% above 600. By branch, counted from the lowest at each wavevector, the first 6 carry 14, 13, 10, 11, 4 and 3%, and the other 30 together 46%.", "These are the 8 modes with the largest shares of the heat on this mesh of 630 wavevectors, each with its number of equivalent wavevectors, its frequency, speed and lifetime, and their joint share: branch 3 at q = (1/5, 0, 0), ×2, 34 cm⁻¹, 4.3 km/s, 3.1 ps, 2.5%; branch 1 at q = (0, 1/9, 0), ×2, 16 cm⁻¹, 2.3 km/s, 12 ps, 2.1%; branch 1 at q = (1/5, 0, 0), ×2, 13 cm⁻¹, 1.9 km/s, 12 ps, 1.7%; branch 1 at q = (1/5, 1/9, 0), ×4, 21 cm⁻¹, 2.1 km/s, 5.6 ps, 1.6%; branch 2 at q = (1/5, 0, 0), ×2, 18 cm⁻¹, 1.7 km/s, 10 ps, 1.2%; branch 1 at q = (0, 1/9, 1/7), ×4, 19 cm⁻¹, 2.1 km/s, 3.9 ps, 1.1%; branch 1 at q = (1/5, 0, −1/7), ×2, 20 cm⁻¹, 2.5 km/s, 5.3 ps, 1.1%; branch 2 at q = (1/5, 1/9, −1/7), ×4, 28 cm⁻¹, 2.0 km/s, 4.3 ps, 1.0%. The modes nearest Γ also stand for the longer waves that the mesh misses, so their shares, and those of the lowest frequencies, depend on the mesh. The four-phonon rates are sampled at random, so the lifetime and share of a mode that is scattered mostly that way can be far off.", "It would be 82% higher without four-phonon scattering, the same with one isotope of each element, and the same by relaxation times, which treat every collision as resisting the flow. Tunnelling between modes gives 48% of it, or 0.38 W/(m K), which is left out of the shares of the heat above. Our own correction for the longest sound waves, which phono3py's mesh samples poorly, gives 4% of the conductivity. In grains of 100 nm, whose walls scatter every phonon, it is 0.78 W/(m K), or 99% as much. That includes 0.38 W/(m K) of tunnelling, which was calculated again with the walls' scattering added to the modes' widths. Of the heat in those grains, tunnelling aside, half is carried below 91 cm⁻¹ and nine tenths below 293, and the lowest three branches carry 34%. With tunnelling, the conductivity within such a grain is 0.76 W/(m K) along a, 1.04 along b and 0.54 along c. Tunnelling isn't calculated again for the mean values without four-phonon scattering and with one isotope of each element, but is held at 0.38 W/(m K).", "By the fitted force constants, the lowest optical mode at Γ is 34 cm⁻¹, moving the atoms mostly along b, with 64% of its kinetic energy on Ag and 24% on O (12% on O2); and the lowest mode of the waves that double the cell, at q = (0, 0, 1/2), is 19 cm⁻¹, moving the atoms mostly along b, with 73% of its kinetic energy on Ag and 27% on O (20% on O3). Under 40 cm⁻¹ the fit can be off by tens of cm⁻¹, and can hide a weak instability. A mode can be low because its atoms are heavy, so these shares needn't show which atom is held most loosely.", "At 300 K its phonons are strongly damped. Heat then also shifts their frequencies, which is left out, and can change the value by a third or more. The widths and the four-phonon share may be too high, and the conductivity too low, since the crystal has stiff bonds, with phonons up to 1281 cm⁻¹, and where such bonds swing, as in a molecular ion, this method can overstate four-phonon scattering.", "In its harmonic spectrum, by frozen waves, a mode at Γ or on the zone's boundary is too soft, beside the calculation's noise, to be sure of its frequency or that it's real."]}, "run_times": {"this_property": ["Drawing of randomly displaced supercells: 2 s on 4 vCPUs (AMD EPYC).", "r²SCAN single point, 72 runs: from 11 s (36 atoms, 6 k-points) to 28 s (48 atoms, 2×2×2 k-mesh) on 4 vCPUs (AMD EPYC), summing to 24 min.", "r²SCAN single point, 50 runs: from 5 s (60 atoms, 6 k-points) to 12 s (60 atoms, 2×2×2 k-mesh) on 16 vCPUs (AMD EPYC), summing to 7.1 min.", "r²SCAN DFPT permittivity and Born charges with their ground state (12 atoms, 63 k-points, further k-points of its own for the field's response): 13 s on 16 vCPUs (AMD EPYC).", "phono3py and FourPhonon, phonon Boltzmann transport with three-phonon scattering and randomly sampled four-phonon processes, after a fit of force constants to given forces (12 atoms, 630 three-phonon q-points): 7.8 min on 16 vCPUs (AMD EPYC).", "Together these used 5.6 vCPU-hours."]}}